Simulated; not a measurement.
{"formula": "C18H14N2", "space_group": "C2/c", "property": "Bader charges", "method": {"name": "r²SCAN+rVV10, with Bader's analysis of the density", "program": "our DFT code", "known_error": "In our tests on over 100 crystals, our DFT code's and VASP's mean charges of an element differed by 0.01 e in the median, and by about 0.3 e at most, in perchlorates, where our DFT code's match a calculation with all the electrons."}, "notes": ["Sites are numbered by element in the order of the structure's list, and are given only where an element's atoms differ by 0.05 e or more.", "A Bader charge is not an oxidation state: in a salt it's usually smaller, and in an alloy it also counts how the atoms share the space.", "Our own script averages the atoms' charges, and gives any maximum of the density on a bond between two like atoms of a non-metal or metalloid to those atoms."], "caution": "The crystal's structure or ground state is in some doubt; see the notes after the results.", "values": {"mean_charges_e": {"C": 0.09, "H": 0.07, "N": -1.26}, "charges_of_unlike_sites_e": {"C1": -0.03, "C2": 0.68, "C3": -0.05, "C4": 0.41, "C5": -0.04, "C6": -0.05, "C7": -0.05, "C8": -0.04, "C9": -0.05, "H1": 0.11, "H2": 0.07, "H3": 0.09, "H4": 0.06, "H5": 0.06, "H6": 0.05, "H7": 0.05}, "mean_basin_volumes_Å3": {"C": 10.7, "H": 6.4, "N": 16.1}}, "structure": {"cell": {"a": 26.872, "b": 6.681, "c": 7.18, "beta": 89.63}, "sites": [["C", "8f", 0.013, 0.2023, 0.0212], ["C", "8f", 0.0357, 0.1489, 0.5491], ["C", "8f", 0.0468, 0.0626, 0.0688], ["C", "8f", 0.1141, 0.2669, 0.6472], ["C", "8f", 0.1309, 0.3789, 0.7996], ["C", "8f", 0.1483, 0.1469, 0.5488], ["C", "8f", 0.18, 0.3654, 0.857], ["C", "8f", 0.1975, 0.1383, 0.6049], ["C", "8f", 0.2137, 0.2456, 0.7593], ["H", "8f", 0.021, 0.3604, 0.0393], ["H", "8f", 0.0822, 0.1074, 0.1267], ["H", "8f", 0.1044, 0.4733, 0.8724], ["H", "8f", 0.1365, 0.0663, 0.4254], ["H", "8f", 0.1918, 0.4515, 0.977], ["H", "8f", 0.2236, 0.0488, 0.525], ["H", "8f", 0.2524, 0.2385, 0.8003], ["N", "8f", 0.0652, 0.2962, 0.5928]], "relaxed_in": "r²SCAN+rVV10", "starting_structure": "a measured one from the Crystallography Open Database"}, "ground_state": {"method": "r²SCAN+rVV10", "program": "our DFT code", "energy_above_hull_meV_per_atom": 217, "magnetic_order": "none"}, "notes_on_the_results": {"notes": ["The basins leave out 3% of the cell, where the density is under 0.001 electrons per bohr³.", "The remaining notes are on the crystal's structure and ground state.", "Its volume ends 7% smaller than in the measured structure from which it began. The calculation leaves out thermal and zero-point expansion.", "In our tests on crystals of molecules, so narrow a gap in r²SCAN+rVV10 was typically 25 to 40% narrower than HSE06's, which may itself be too narrow."]}, "run_times": {"this_property": ["Our DFT code, r²SCAN+rVV10 single point with Bader charges (68 atoms, 72 k-points): 56 s on 16 vCPUs (Intel Xeon)."]}}